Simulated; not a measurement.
{"formula": "Ni5As", "space_group": "C2/m", "property": "orbital make-up of the electronic states", "method": {"name": "r²SCAN, with Löwdin's projections of the states", "program": "our DFT code", "known_error": "In our tests on 61 crystals, our DFT code and VASP agreed within 0.05 eV on a centre and 1 point on a share nine times in ten, but another choice of orbitals often changes a share by 10 to 60% of itself, and typically moves a centre by 0.1 eV, or by 0.3 for an early metal's d and 0.7 for a metal's p."}, "notes": ["Our DFT code projects the states on free atoms' orbitals, made orthogonal by Löwdin's method, and our own script averages over energy, so counts and shares are approximate.", "A shell's centre is the mean energy of the middle 80% of its filled states, over all its element's atoms, and its marks are the means around their 10% and 90% points. Its count includes its share of the bonds, so a formally empty shell has one too.", "Energies are from the Fermi level, and states are counted down to −12 eV, or −17 for As 4s and As 4p. A shell may have gaps between its marks, so its centre is a mean and needn't be a level. Weight in a distant band can pull a mark far out, and the centre too.", "Densities of states are of both spins, and are converged to about 5%, except beside narrow peaks and in dips. Those at the Fermi level are averaged over about 0.1 eV, so beside a steep edge they take in its tail.", "The rest of the states lies in shells that aren't named, such as most elements' outer s, or in no orbital, as between the atoms. Most metals' empty p shells aren't projected on, so their neighbours' counts and shares take in part of that weight."], "caution": "The crystal's structure or ground state is in some doubt; see the notes after the results.", "structure": {"cell": {"a": 7.797, "b": 3.571, "c": 4.977, "beta": 108.48}, "sites": [["Ni", "2a", 0, 0, 0], ["Ni", "4i", 0.3286, 0, 0.6704], ["Ni", "4i", 0.3367, 0, 0.1646], ["As", "2c", 0, 0, 0.5]], "relaxed_in": "r²SCAN", "starting_structure": "a calculated one from the Alexandria database"}, "values": {"filled_shells": {"Ni 3d": {"electrons_per_atom": 8.9, "centre_eV": -2.11, "lower_mark_eV": -4.1, "upper_mark_eV": -0.6}, "As 4s": {"electrons_per_atom": 1.7, "centre_eV": -12.82, "lower_mark_eV": -13.9, "upper_mark_eV": -5.7}, "As 4p": {"electrons_per_atom": 3.8, "centre_eV": -5.85, "lower_mark_eV": -7.8, "upper_mark_eV": -2.4}}, "states_at_the_fermi_level_per_eV_per_atom": 0.99, "mean_states_per_eV_per_atom_in_ranges_from_the_fermi_level": {"−1.5 to 0 eV": 1.83, "−0.3 to 0 eV": 0.93, "0 to 0.3 eV": 1.01, "0 to 1.5 eV": 0.54}, "shares_at_the_fermi_level_percent": {"Ni 3d": 91, "As 4p": 4, "As 4s": 1, "the rest": 4}, "states_at_the_fermi_level_per_eV_per_atom_of_its_element": {"Ni 3d": 1.08, "As 4s": 0.06, "As 4p": 0.25}}, "ground_state": {"method": "r²SCAN", "program": "our DFT code", "energy_above_hull_meV_per_atom": 64, "magnetic_order": "ferromagnetic", "kind_of_order_is_decided_in_this_method": false}, "notes_on_the_results": {"notes": ["Within 1.5 eV of the Fermi level the density of states, per eV and atom and averaged over about 0.1 eV, is highest (2.47) at −1.15 eV. Within 1.5 eV of the Fermi level it is lowest (0.28) at the upper end of that range.", "The remaining notes are on the crystal's structure and ground state.", "The magnetic order is undecided, since the lowest states are too close to rank with confidence. DFT often gives a metal weak moments that the real one lacks, so this one's may not be real."]}, "run_times": {"this_property": ["Our DFT code, r²SCAN single point with density of states (6 atoms, 968 k-points, 5,600-point k-mesh for the density of states, spin-polarised): 79 s on 16 vCPUs (AMD EPYC)."]}}